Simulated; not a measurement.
{"formula": "ZrCoCuSi2", "space_group": "I-4m2", "property": "electric field gradients and quadrupole couplings", "method": {"name": "r²SCAN", "program": "dft", "known_error": "In our tests on 74 crystals, none a known magnet or with a U, 83 quadrupole couplings lay typically 10% from the measured ones, but small ones can be far off, and in four salts with nearly degenerate d orbitals Fe's Mössbauer splittings were mostly 1.6 to 3 times too large."}, "notes": ["The gradients are for atoms at rest. Vzz is the tensor's principal value of largest size. A coupling is the size of eQVzz/h, for the isotope's tabulated quadrupole moment Q (Stone, IAEA, INDC(NDS)-0833, 2021).", "The gradients are those of the magnetic state, whose order, uneven filling of the orbitals or slight distortion can give a site a gradient or an asymmetry that the structure's symmetry forbids. Where it makes a site's atoms differ, the largest is given. An NQR line leaves out the hyperfine field of that order, which would split it.", "The remaining notes are on the crystal's structure and ground state.", "r²SCAN puts the magnetic metals Cr, Fe and Co too low in energy beside many of their compounds, so one that has been made can seem unstable, most of all where that element is among its competing phases.", "r²SCAN can give a metal moments that are too large, or that the real one lacks, and can choose the wrong order."], "caution": "Some of these results are doubtful; see the notes after them.", "values": {"sites": {"Zr": {"Vzz_1e21_V_per_m2": 1.61, "asymmetry": 0.0, "isotope": "91Zr", "quadrupole_coupling_size_MHz": 6.84, "highest_NQR_line_MHz": 2.05}, "Co": {"Vzz_1e21_V_per_m2": -2.52, "asymmetry": 0.0, "isotope": "59Co", "quadrupole_coupling_size_MHz": 25.6, "highest_NQR_line_MHz": 5.49}, "Cu": {"Vzz_1e21_V_per_m2": 0.69, "asymmetry": 0.0, "Vzz_axis": "along c", "isotope": "63Cu", "quadrupole_coupling_size_MHz": 3.65, "highest_NQR_line_MHz": 1.82}, "Si": {"Vzz_1e21_V_per_m2": -1.09, "asymmetry": 0.75}}}, "structure": {"cell": {"a": 3.716, "c": 10.011}, "sites": [["Zr", "2a", 0, 0, 0], ["Co", "2c", 0, 0.5, 0.25], ["Cu", "2d", 0, 0.5, 0.75], ["Si", "4e", 0, 0, 0.3842]], "relaxed_in": "r²SCAN", "starting_structure": "a calculated one from the Alexandria database"}, "ground_state": {"method": "r²SCAN", "program": "dft", "energy_above_hull_meV_per_atom": 21, "magnetic_order": "antiferromagnetic"}, "notes_on_the_results": {"notes": ["By Löwdin's projections, Cu's d orbitals hold 9.66 electrons, and dxy + dx²−y² − (dxz + dyz)/2 − dz² is −0.02, with z along the axis of Vzz. These counts move charge from anions to cations, so they compare only between sites with like neighbours, and to about 0.03 electron. A positive imbalance makes Vzz more positive, but uneven p orbitals, which aren't counted, often outweigh it.", "At Zr, Co and Si, a coarser mesh of k-points may change the gradient by up to a quarter, or by 0.04 × 10²¹ V/m² where it is small."]}, "run_times": {"this_property": ["r²SCAN single point with electric field gradients, 2 runs (10 atoms, spin-polarised): 80 s (1,352 k-points) and 2.1 min (2,890 k-points) on 16 vCPUs.", "r²SCAN single point (10 atoms, 845 k-points, spin-polarised): 49 s on 16 vCPUs (AMD EPYC).", "Together these used 67 vCPU-minutes."]}}